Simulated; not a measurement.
{"formula": "AgGaTe2", "space_group": "I-42d", "property": "the optical frequencies, with the atoms that move in each", "method": {"name": "lattice dynamics at Γ, starting from the crystal as relaxed in optB86b-vdW", "program": "VASP 6.6.1", "run_in": "optB86b-vdW", "as_run": ["VASP calculated the vibrations at Γ from displacements in optB86b-vdW, for the relaxed crystal."], "in_general": "The harmonic frequencies at the zone centre of the primitive cell are calculated in the ground state's own method and magnetic order, for a metal or an insulator. They leave out the longitudinal shift, anharmonicity and the rest of the zone, so they can't show that a crystal is stable. Against 15 or more crystals' measurements, r²SCAN's and HSE06's highest frequency was typically 2 or 3% off, more if soft. Our DFT code gives the force constants, or VASP the forces on displaced atoms, from which our own scripts take them. The scripts impose the crystal's symmetry and the acoustic sum rule, and find the modes."}, "notes": ["VASP calculated the vibrations at Γ from displacements in optB86b-vdW, for the relaxed crystal."], "values": {"lowest_optical_vibration_at_Γ_in_cm⁻¹": 25, "highest_vibration_at_Γ_without_the_longitudinal_shift_in_cm⁻¹": 196}, "structure": {"cell": {"a": 6.361, "c": 12.167}, "sites": [["Ag", "4a", 0, 0, 0], ["Ga", "4b", 0, 0, 0.5], ["Te", "8d", 0.2648, 0.25, 0.125]], "relaxed_in": "optB86b-vdW", "starting_structure": "a measured one from the Crystallography Open Database"}, "notes_on_the_results": {"notes": ["Optical vibrations at Γ in cm⁻¹, each with the element that has the largest share of its kinetic energy: 25 (×2, 52% Ag), 48 (39% Ag), 54 (60% Ag), 60 (×2, 52% Te), 114 (×2, 64% Ag), 122 (100% Te), 123 (100% Te), 127 (45% Te), 133 (100% Te), 134 (60% Te), 138 (×2, 57% Te), 188 (×2, 60% Ga), 188 (56% Ga), 195 (75% Ga), 196 (×2, 75% Ga). In a polar crystal these are the transverse frequencies.", "Each element's frequency in cm⁻¹, if one of its atoms moved in every primitive cell, all in step, with the other atoms held, as a root mean square over sites and directions: Ag 91, Ga 162 and Te 120. The root mean square of all the frequencies at Γ, with the three acoustic ones as zero, is 126 cm⁻¹."]}, "run_times": {"this_calculation": ["VASP, optB86b-vdW forces in one displaced cell for Γ phonons, 19 runs (8 atoms): from 2.0 min (147 k-points) to 16 min (600 k-points) on 16 vCPUs, summing to 2.7 h."]}}